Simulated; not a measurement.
{"formula": "C10H13NO6", "space_group": "P1", "property": "band gap under pressure", "method": {"name": "r²SCAN+rVV10, from cells of slightly less and more volume with the shape and atoms relaxed, at 0 K", "program": "dft", "known_error": "In our tests of r²SCAN on nine mostly stiff crystals without moments, the gap's dE/d ln V was on average 1.0 eV from the measured one and its dE/dP 7 meV per GPa, though a soft crystal's error per GPa can be many times that."}, "notes": ["The remaining notes are on the crystal's structure and ground state.", "In a crystal of molecules, the gap in r²SCAN+rVV10 was typically 35 to 45% narrower than by G₀W₀ in our tests."], "caution": "Some of these results are doubtful; see the notes after them.", "values": {"gap_slope_with_pressure_meV_per_GPa": null, "gap_slope_with_log_volume_eV": null, "least_direct_gap_slope_with_log_volume_eV": null, "hydrostatic_bulk_modulus_GPa": null}, "structure": {"cell": {"a": 5.978, "b": 7.421, "c": 12.704, "alpha": 88.01, "beta": 77.56, "gamma": 70.21}, "sites": [["C", "1a", 0, 0, 0], ["C", "1a", 0.0026, 0.111, 0.5482], ["C", "1a", 0.0088, 0.9058, 0.5393], ["C", "1a", -0.0009, 0.4847, 0.9053], ["C", "1a", 0.0493, 0.484, 0.7933], ["C", "1a", 0.0688, 0.0053, 0.8884], ["C", "1a", 0.1788, 0.9409, 0.0596], ["C", "1a", 0.1872, 0.4288, 0.9604], ["C", "1a", 0.29, 0.4262, 0.7378], ["C", "1a", 0.3136, 0.9491, 0.8382], ["C", "1a", 0.4244, 0.8835, 0.0106], ["C", "1a", 0.4273, 0.3726, 0.9032], ["C", "1a", 0.4495, 0.2191, 0.2334], ["C", "1a", 0.491, 0.8874, 0.8991], ["C", "1a", 0.4806, 0.3709, 0.7911], ["C", "1a", 0.519, 0.3981, 0.209], ["C", "1a", 0.6124, 0.4501, 0.303], ["C", "1a", 0.6602, 0.6363, 0.2744], ["C", "1a", 0.776, 0.6937, 0.516], ["C", "1a", 0.7929, 0.8947, 0.4974], ["H", "1a", 0.0542, 0.9033, 0.6847], ["H", "1a", 0.1777, 0.828, 0.4812], ["H", "1a", 0.1696, 0.0398, 0.2104], ["H", "1a", 0.1451, 0.4294, 0.0476], ["H", "1a", 0.1897, 0.804, 0.2018], ["H", "1a", 0.1749, 0.5079, 0.2029], ["H", "1a", 0.1926, 0.4766, 0.5905], ["H", "1a", 0.2826, 0.5251, 0.3965], ["H", "1a", 0.3685, 0.9549, 0.7516], ["H", "1a", 0.4403, 0.2867, 0.5868], ["H", "1a", 0.4526, 0.5112, 0.5928], ["H", "1a", 0.4741, -0.0436, 0.5854], ["H", "1a", 0.5609, 0.8354, 0.0593], ["H", "1a", 0.5376, 0.9084, 0.2972], ["H", "1a", 0.575, 0.3291, 0.9457], ["H", "1a", 0.6655, 0.3693, 0.136], ["H", "1a", 0.6674, 0.3263, 0.7454], ["H", "1a", 0.6817, 0.8434, 0.8593], ["H", "1a", 0.7866, 0.3408, 0.3067], ["H", "1a", 0.8227, 0.919, 0.4107], ["H", "1a", 0.8096, 0.0411, 0.0402], ["H", "1a", 0.8116, 0.5298, 0.9497], ["H", "1a", 0.904, 0.5287, 0.7494], ["H", "1a", 0.9227, 0.9829, 0.2034], ["H", "1a", 0.9549, 0.3486, 0.4725], ["H", "1a", 0.9298, 0.0567, 0.8414], ["O", "1a", 0.007, 0.8234, 0.6412], ["O", "1a", 0.0412, 0.1698, 0.6291], ["O", "1a", 0.2364, 0.2332, 0.2326], ["O", "1a", 0.3145, 0.5524, 0.1934], ["O", "1a", 0.4509, 0.458, 0.4017], ["O", "1a", 0.4949, 0.7895, 0.3272], ["O", "1a", 0.5726, 0.0325, 0.5514], ["O", "1a", 0.5856, 0.6853, 0.5759], ["O", "1a", 0.6145, 0.0695, 0.2521], ["O", "1a", 0.8328, 0.6407, 0.2035], ["O", "1a", 0.9571, 0.2103, 0.4639], ["O", "1a", 0.959, 0.5539, 0.4702], ["N", "1a", 0.1107, 0.9407, 0.1766], ["N", "1a", 0.3472, 0.4243, 0.6203]], "relaxed_in": "r²SCAN+rVV10", "starting_structure": "a measured one from the Crystallography Open Database"}, "ground_state": {"method": "r²SCAN+rVV10", "program": "dft", "energy_above_hull_meV_per_atom": 175, "band_gap_eV": 4.62, "magnetic_order": "none"}, "notes_on_the_results": {"notes": ["Under pressure the structure rearranges, with atoms moving by up to 0.16 Å, so the numbers that follow may be far off, and don't count as results. With 2% less and more volume (steps of 0.02 in ln V), and the shape and atoms relaxed, the pressure changes by +0.31 and −0.27 GPa, which is a bulk modulus of 14.5 GPa. Each 1% of volume changes a by 0.47%, b by 0.06% and c by 0.43%, and the angles too. The r²SCAN+rVV10 gap changes by −46 meV when squeezed and by +17 meV when stretched. Those make no single slope. The squeezed side alone gives a dE/d ln V of 2.32 eV and the stretched side 0.84, and neither counts as a result. The least direct gap changes by −43 meV when squeezed and by −9 meV when stretched. Those make no single slope. The squeezed side alone gives a dE/d ln V of 2.17 eV and the stretched side −0.43, and neither counts as a result."]}, "run_times": {"this_property": ["r²SCAN+rVV10 relaxation in a fixed cell, 11 runs (60 atoms, 100 k-points): from 1.9 min (2 steps) to 8.4 min (11 steps) on 16 vCPUs (Intel Xeon), summing to 47 min.", "r²SCAN+rVV10 single point with band energies, 3 runs (60 atoms, 24 k-points): from 28 s (bands at 37 k-points) to 44 s (bands at 61 k-points) on 16 vCPUs (Intel Xeon), summing to 1.8 min.", "Together these used 13 vCPU-hours."]}}